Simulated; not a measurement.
{"formula": "GdTmAg2Te4", "space_group": "Cmm2", "property": "refractive index and optical absorption", "method": {"name": "r²SCAN+rVV10 by independent particles, moved to HSE06's gap, without excitons, local fields, phonons or spin–orbit coupling", "program": "our DFT code", "known_error": "We have no test on magnets or with 4f electrons held in the core, and in our tests on 54 other crystals with direct gaps over 1.2 eV, it missed the refractive index measured below the gap by 3% on average."}, "notes": ["Spin–orbit coupling, which is left out, may change the gap and this spectrum.", "Spin–orbit coupling, which is left out, may lower the onsets.", "The onsets share the error of HSE06's gap. In our tests on 80 compounds of Cu or Ag, HSE06 missed the measured gap by 0.35 eV on average, and was usually too narrow.", "The remaining notes are on the crystal's structure and ground state.", "Tm is calculated as trivalent, with its 4f electrons held in the core, so their moment and levels are left out. Its PAW file is pslibrary's, regenerated with an added f projector that was set by agreement with VASP.", "Tm's empty 4f level may really lie below the conduction band, and narrow the gap.", "Without spin–orbit coupling, a narrow gap in r²SCAN+rVV10 of a compound of Sb, Te, Hg or Tl can be too wide as well as too narrow.", "r²SCAN+rVV10 can choose the wrong magnetic order, or give one to a crystal that really has none."], "caution": "Some of these results are doubtful; see the notes after them.", "values": {"refractive_index_at_long_wavelengths": 3.09, "electronic_permittivity": 9.56, "refractive_index_at_589_nm": 3.85, "refractive_index_at_589_nm_by_polarisation": {"along a": 3.88, "along b": 3.89, "along c": 3.79}, "birefringence_at_long_wavelengths": 0.098, "birefringence_at_589_nm": 0.107, "abbe_number": null, "onset_of_direct_absorption_at_1_per_μm_eV": 1.87, "onset_above_band_gap_eV": 0.48, "onset_of_direct_absorption_at_10_per_μm_eV": 2.34, "direct_absorption_at_589_nm_per_μm": 3.8, "efficiency_of_an_ideal_solar_cell_0.5_μm_thick_by_direct_absorption_percent": 19.5}, "structure": {"cell": {"a": 10.039, "b": 10.048, "c": 4.61}, "sites": [["Ag", "4c", 0.25, 0.25, 0], ["Gd", "2a", 0, 0, 0.1954], ["Tm", "2b", 0, 0.5, 0.7971], ["Te", "4d", 0.3007, 0, 0.2837], ["Te", "4e", 0, 0.2063, 0.7077]], "relaxed_in": "r²SCAN+rVV10", "starting_structure": "a calculated one from the Open Quantum Materials Database"}, "ground_state": {"method": "r²SCAN+rVV10", "program": "our DFT code", "energy_above_hull_meV_per_atom": 1, "magnetic_order_without_the_4f_moments_of_Tm": "antiferromagnetic"}, "notes_on_the_results": {"notes": ["Every transition is moved up by 0.34 eV, which makes the least direct gap 1.42 eV, as in HSE06. The band gap in HSE06 is 1.39 eV, and without phonons nothing is absorbed between the two.", "The transition across r²SCAN+rVV10's least direct gap is forbidden or nearly so: its Kane energy 2|p|²/m is under 0.01 eV. The first transition at that point whose mean Kane energy is 1 eV or more lies 0.51 eV higher.", "Direct absorption that is under 1 per μm, but can still matter in a thick piece, begins at the least direct gap of 1.42 eV.", "Some polarisation reaches 1 per μm at 1.80 eV, and at 1.93 eV all of them do, a spread of 0.13 eV. By axis, it is first reached at 1.92 eV along a, 1.93 eV along b and 1.80 eV along c.", "Up to 8 eV, the mean ε₂, smoothed by 0.1 eV, has a peak of 12 at 3.4 eV.", "Light of 589 nm lies above the direct gap, so the index there is the real part of a complex one, which we haven't tested and which can change fast with the wavelength. The mean index rises by 0.7239 from 656 to 486 nm, for an Abbe number of 3.9, which doesn't count, since the crystal absorbs at or near those wavelengths.", "Sunlight (AM1.5G) offers 33.4 mA/cm² above the band gap of 1.39 eV, of which a film 500 nm thick on a mirror, with no reflection at its front, absorbs 19.7. With only the radiative loss of a perfect absorber with that gap, a film's efficiency would be 19.5%.", "In a magnet one shift for all transitions is crude, and those within an ion's own shell, which colour many such crystals, are missing. If p, d or f levels of Te form a band edge, spin–orbit coupling mixes them, which can brighten a weak or forbidden transition, though not one that parity forbids, and can shrink the spread between polarisations. The 4f electrons of Tm are held in the core, so every transition from or to them is missing, and the real crystal can absorb light below these onsets. r²SCAN+rVV10 misplaces the f levels of Gd, so the transitions from or to them are unreliable."]}, "run_times": {"this_property": ["Our DFT code, HSE06 single point with band energies (16 atoms, 18 k-points, bands at 6 k-points, spin-polarised): 7.6 min on 16 vCPUs (AMD EPYC).", "Our DFT code, PBEsol+U single point (16 atoms, 6 k-points, spin-polarised): 12 s on 4 vCPUs (AMD EPYC).", "Our DFT code, HSE06 single point (16 atoms, 18 k-points, spin-polarised): 3.7 min on 16 vCPUs (AMD EPYC).", "Our DFT code, r²SCAN+rVV10 single point with independent-particle optics (16 atoms, 90 k-points, 247 bands, k·p interpolation between the k-points, spin-polarised): 2.6 min on 16 vCPUs (AMD EPYC).", "Our DFT code, r²SCAN+rVV10 single point with independent-particle optics (16 atoms, 90 k-points, 1 k-point for the optics, 60 empty bands, spin-polarised): 68 s on 16 vCPUs (AMD EPYC).", "Together these used 4.0 vCPU-hours."]}}